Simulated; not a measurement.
{"step": "TaH3(Cp)* → TaH2(Cp)* + H*", "abbreviations": {"Cp": "cyclopentadienyl, C5H5"}, "face": "ε-TaN(10-11)", "about": "Part of a network of reactions for the thermal atomic layer deposition of TaN on itself. The slab was cut from the crystal at rev-vdW-DF2's lattice (a = 5.210, c = 2.913 Å), and is 9.2 Å thick, with its lowest 58% of atoms held and N outermost. In rev-vdW-DF2 it had the lowest surface energy of 12 endings with the film's own formula, of 4 low-index faces that aren't polar, each in its smallest cell. In rev-vdW-DF2's tests of this slab with Cl, CO and an adatom, a finer k-mesh than the energies' moved an energy of adsorption by up to 0.02 eV (0.7%), a wider cell (where the site was the same) by 0.006 eV (0.3%), and more held layers by 0.03 eV (1.1%), where the percentages are of those energies' mean size. Vibrations are taken on a rigid slab, so by the reduced mass the stretch of a bond to one of its N, other than H's, can be a quarter or more too low. The film is taken to be this form of the crystal, though it may grow in another, or be amorphous.", "method": "Plane-wave PAW DFT in our DFT code. rev-vdW-DF2 made the structures and vibrations, from starts that learned potentials proposed, and r²SCAN+rVV10, optB88-vdW and RPBE are single points on those structures. optB88-vdW is close kin to rev-vdW-DF2, so their agreement shows little, and RPBE has no dispersion, so it binds large fragments too weakly. A star marks what is adsorbed. Each fragment is alone in its cell on a clean face, where a film that grows is crowded and rough. Energies are electronic, with no zero-point energy unless they say so. The slab is Ta48N48, with its lowest 56 atoms held, in a cell of 1.12 nm² by 27.5 Å, with a dipole correction. Its k-mesh is 2×2 shifted for structures and 3×3 shifted for energies, which are extrapolated from a Gaussian smearing of 0.2 eV. Each energy had a search for lower electronic states. rev-vdW-DF2's also tested for a magnet, and the other methods have spin only where it found one. Wavenumbers are with the slab held still, so by the reduced mass the stretch of a bond to one of its atoms is too low, by up to about half where that atom is much the lighter. Reactants and products are each at their lowest found, and apart, from runs that aren't among those timed here. Atoms count as bonded within 1.22 times the sum of their covalent radii plus 0.1 Å, and hollows of different stacking aren't told apart.", "search": "The learned potential PET-MAD began 18 scans and 40 guesses with the bonds half made, and refined the lowest, which it also tried at 24 other places. Another learned potential climbed from 32 copies of the lowest tops. DFT tried 2 of the lowest paths, and a lower one may exist. Moves between sites and conformers are taken to be faster than the step. One calculator jumped between all these structures, which is the likely cause of any warning on its trajectory's energy.", "known_errors": ["Against 15 barriers of small molecules on Ru, Rh, Ir and NiAl, derived from measurements (three are those of functionals that match molecular beams, one of them RPBE), the mean absolute error was 0.41 eV (46% of the mean size) in rev-vdW-DF2, 0.50 (55%) in r²SCAN+rVV10, 0.35 (39%) in optB88-vdW and 0.16 (18%) in RPBE. On average rev-vdW-DF2 put the 7 from the gas 0.56 eV (77%) too low, the 5 splittings on the surface 0.29 eV (31%) too low and the 3 recombinations 0.28 eV (22%) too high. In rev-vdW-DF2, 29 differences between them of over 0.2 eV (0.87 on average) were 58% off, and 86% had the right sign. So rev-vdW-DF2 missed our pass mark (0.2 eV and 25%, with differences under 50% off and 85% right in sign). RPBE met it. Trends between faces are barely tested. No measured case had a halogen, a precursor or a large ligand, or was on Mo or a silicide.", "In all 26 whole reactions that were checked against tabulated enthalpies (of metal halides, carbonyls and RuO₄), all four methods put the way from the gaseous precursor to the film too far uphill, by a mean 1.6 to 1.9 eV a molecule (47% to 57% of the mean size). Their spread doesn't show this error, and how it's shared among the steps is unknown.", "A random 162 steps were searched again on PET-MAD alone, about three times as hard and from another seed. In rev-vdW-DF2 its top was over 0.1 eV lower (about 14% of a typical barrier) in 24, and that much higher in 11. Only 10 of the lower ones were converged saddles that lead to the products, and those were at most 0.5 eV lower.", "As a test of the program alone, VASP made r²SCAN+rVV10 single points on the same structures for 1099 steps of smaller fragments without spin. Its barriers differed from our DFT code's by a mean 0.004 eV (0.6% of their mean size), and by at most 0.03."], "outcome": "The top is a saddle that was converged on DFT's forces, with a negative curvature along its mode. DFT relaxations from its two sides gave the structures before and after it. Those could stop at 0.05 eV/Å, so either may be a shelf and no true minimum.", "top_above_the_reactants_eV": {"rev-vdW-DF2": 0.59, "r²SCAN+rVV10": 0.66, "optB88-vdW": 0.58, "RPBE": 0.57, "range": "0.09 eV, 15% of their mean size (0.08 eV without RPBE)"}, "reaction_energy_eV": {"rev-vdW-DF2": -0.5, "r²SCAN+rVV10": -0.52, "optB88-vdW": -0.51, "RPBE": -0.54, "range": "0.04 eV, 8% of their mean size (0.02 eV without RPBE)", "signs": "agree"}, "rates": {"about": "By transition-state theory, at kT/h over the highest in free energy of the top and the two sides, with no tunnelling, diffusion or count of equivalent paths. Where two fragments meet, a constant is per site, and is to be multiplied by both coverages. The adsorbate's atoms vibrate harmonically on a rigid slab, with imaginary modes and those under 50 cm⁻¹ raised to that, which understates the entropy of what is loosely bound.", "°C": [200, 300, 400], "forward": {"rev-vdW-DF2_zero_point_change_to_the_top_eV": -0.1, "rev-vdW-DF2_prefactor_over_the_top_at_300_°C_per_s": "1.8e+13", "log10_rate_constant_per_s": {"rev-vdW-DF2": [7.9, 8.9, 9.6], "r²SCAN+rVV10": [7.1, 8.2, 9.1], "optB88-vdW": [8.0, 9.0, 9.7], "RPBE": [8.1, 9.1, 9.8], "range": [1.0, 0.9, 0.7], "range_without_RPBE": [0.9, 0.8, 0.6]}}, "backward": {"rev-vdW-DF2_zero_point_change_to_the_top_eV": -0.1, "rev-vdW-DF2_prefactor_over_the_top_at_300_°C_per_s": "1.2e+13", "log10_rate_constant_per_s": {"rev-vdW-DF2": [2.5, 4.4, 5.7], "r²SCAN+rVV10": [1.4, 3.5, 5.0], "optB88-vdW": [2.4, 4.3, 5.7], "RPBE": [2.2, 4.1, 5.5], "range": [1.1, 0.9, 0.7], "range_without_RPBE": [1.1, 0.9, 0.7]}}}, "in_rev-vdW-DF2": {"apart": {"TaH3(Cp)*": "Ta to 2 N and 4 Ta; H to 1 Ta (×2); H to 2 Ta", "TaH2(Cp)*": "Ta to 2 N and 4 Ta; H to 1 Ta (×2)", "H*": "H to 2 Ta"}, "along_the_path": {"before": {"eV_against_the_top_on_the_structures_mesh": -0.59, "parting_Ta1–H13_Å": 1.87, "bonded": "Ta to 2 N and 4 Ta; H to 2 Ta; H to 1 Ta (×2)"}, "top": {"eV_against_the_top_on_the_structures_mesh": 0.0, "parting_Ta1–H13_Å": 2.8, "bonded": "Ta to 2 N and 4 Ta; H to 2 Ta; H to 1 Ta (×2)"}, "after": {"eV_against_the_top_on_the_structures_mesh": -0.76, "parting_Ta1–H13_Å": 4.11, "bonded": "Ta to 2 N and 4 Ta; H to 2 Ta (×2); H to 1 Ta"}}, "at_the_top": {"bonds_to_the_slab_Å": {"Ta1–N(s)": [2.11, 2.12], "Ta1–Ta(s)": [2.87, 3.01, 3.22, 3.26], "H12–Ta(s)": [2.06, 2.22], "H13–Ta(s)": [1.85], "H14–Ta(s)": [1.93]}, "own_bonds_Å": {"Ta1–C2": 2.42, "Ta1–C4": 2.42, "C2–C4": 1.42, "Ta1–C6": 2.42, "C4–C6": 1.43, "Ta1–C8": 2.41, "C6–C8": 1.42, "Ta1–C10": 2.41, "C2–C10": 1.42, "C8–C10": 1.43, "Ta1–H12": 1.98, "Ta1–H14": 1.89}, "bader_charge_e": -0.06, "bader_charges_e": {"Ta1": 1.74, "C2": -0.13, "C4": -0.15, "C6": -0.13, "C8": -0.16, "C10": -0.17}, "work_function_eV": {"clean": 4.28, "with_it": 3.78}, "d_band_centre_of_the_bonded_atoms_when_clean_eV": 0.95, "largest_move_of_a_slab_atom_Å": 0.17, "wavenumbers_cm-1": "608i 51 58 78 114 144 157 294 314 319 380 593 597 688 777 795 806 812 826 832 873 889 997 1004 1051 1055 1084 1110 1172 1248 1327 1348 1357 1413 1422 1463 1569 3135 3139 3150 3151 3160", "structure_Å": "Ta1 0.00 0.00 1.08; C2 -1.16 -0.86 3.03; H3 -1.73 -1.78 2.94; C4 0.21 -0.76 3.37; H5 0.87 -1.59 3.60; C6 0.57 0.62 3.35; H7 1.55 1.03 3.56; C8 -0.58 1.37 2.97; H9 -0.62 2.45 2.85; C10 -1.66 0.45 2.77; H11 -2.68 0.71 2.50; H12 1.26 -1.45 0.62; H13 1.21 2.52 0.89; H14 1.84 0.36 1.25; Ta(s) -1.61 0.06 -1.29; Ta(s) 0.35 2.62 -0.75; Ta(s) 0.36 -2.61 -0.84; N(s) 0.46 0.57 -0.90; Ta(s) 2.56 -0.04 -0.50; N(s) -1.15 -1.50 0.12"}}, "run_times": ["a search for a fragment's poses with the learned potential PET-MAD (110 atoms): 628 s on 16 vCPUs (AMD EPYC).", "a search for a step's saddles with the learned potential PET-MAD (110 atoms): 1,771 s on 16 vCPUs (Intel Xeon).", "rev-vdW-DF2 search for a saddle and its ends in our DFT code, with the learned potential PET-MAD choosing the steps (110 atoms): 996 s on 16 vCPUs (AMD EPYC).", "rev-vdW-DF2 relaxation of a slab in our DFT code (96 atoms): 72 s on 16 vCPUs (AMD EPYC).", "rev-vdW-DF2 single point on a slab in our DFT code, with a search for lower electronic states, 3 runs (96 to 110 atoms): 88 to 894 s each on 16 vCPUs (AMD EPYC, Intel Xeon).", "r²SCAN+rVV10 single point on a slab in our DFT code, with a search for lower electronic states, 2 runs (96 to 110 atoms): 280 to 321 s each on 16 vCPUs (AMD EPYC).", "optB88-vdW single point on a slab in our DFT code, with a search for lower electronic states, 2 runs (96 to 110 atoms): 127 to 237 s each on 16 vCPUs (Intel Xeon).", "RPBE single point on a slab in our DFT code, with a search for lower electronic states, 2 runs (96 to 110 atoms): 103 to 298 s each on 16 vCPUs (Intel Xeon).", "searches for saddles and their ends with a learned potential, and not DFT (110 atoms): 18 s on one shared H100.", "rev-vdW-DF2 force constants of an adsorbate by finite differences in our DFT code, 3 runs (110 atoms): 662 to 1,059 s each on 16 vCPUs (AMD EPYC)."]}